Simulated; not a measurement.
{"conductor": "NiSi (MnP type)", "space_group": "Pnma", "boundary": "(101) twin boundary", "disorientation_deg": 85, "guest": "Ru in place of Si", "series": ["The resistance that guests add to the (101) twin boundary of NiSi (MnP type)", "The resistance that Ru adds to conductors' grain boundaries"], "method": "Landauer transmission at zero bias between two semi-infinite perfect crystals, from plane-wave PAW DFT in our DFT code, in r²SCAN, PBEsol and LAK (the meta-GGA of Lebeda, Aschebrock and Kümmel), all on one structure. The junction's potential comes from a slab of 424 atoms, with about 15 Å or more of each crystal, k-points that span 38 Å or more, a Gaussian smearing of 0.1 eV and no search for lower electronic states. Each crystal's potential comes from a bulk run of its own. The plane waves fade out smoothly around 480 eV in r²SCAN, 360 eV in PBEsol and 570 eV in LAK. The conductance per area, G, is averaged over the electrons' energies at 300 K, with the atoms at rest, and is summed over 334 inequivalent k-points in r²SCAN, which the program refined. With G₁ and G₂ the perfect crystals' ballistic conductances, the specific resistance is 1/G − (1/G₁ + 1/G₂)/2, a formula that takes the arriving electrons' directions to be randomised. 1 fΩ m² is 10⁻¹⁵ Ω m². Those sizes and methods are of the cell with 0.99 guests per nm². The clean boundary has the same cutoffs, in its own repeat.", "structure_found_by": "The clean boundary is flat, ordered and at 0 K. 978 trials on interatomic potentials, ranked by the learned potential PET-MAD, proposed its forms, at the crystal's own composition. r²SCAN relaxed the best in a periodic bicrystal, whose boundaries are about 13 Å apart, and this is the lowest that ended soundly, or the simplest that ties with it. It was then set between two perfect crystals at r²SCAN's lattice, which were held at the offset of that bicrystal's grains, and r²SCAN relaxed the 20 Å between them again, in a slab with about 7 Å or more of each. At 0.99 guests per nm², a learned potential proposed the guest's sites, r²SCAN relaxed 6 of them, and the lowest sound one was taken. Every cell was relaxed as a bicrystal with guests at one of its two boundaries, whose grains could part and slide, and then between perfect crystals as the clean one was. The guests are an ordered array, and not a random one. The dilute guest had no moment over 0.1 μB, so no cell has spin.", "tests": "On 15 ordered grain boundaries in 11 conductors, 25 Å of each crystal in the slab changed the resistance by at most 0.5%. Relaxing a region about 10 Å thicker around each of those boundaries changed its resistance by at most 2%. As a second code, SIESTA with TBtrans repeated 200 of our smaller ordered boundaries in PBEsol, on the same structures and by the same formula. Of those, 95 had a guest, and 183 were drawn at random. It gave no result on 2 more. Our DFT code's whole resistance differed from SIESTA's by a median 1.3%, and by at most 20%. In seven null tests, in which the guest was the host's own atom in a shaken supercell, the resistance came within 1.5% of the clean boundary's, and our margin for a real change is twice that. Without the refined run, what the guests add in the main method moved by a median 0.2% of the clean boundary's resistance, and by at most 3%, in 51 cells of 19 cases. A null test at copper's coherent twin was then 3.6% off, so without that run the margin is 7% at a boundary that reflects under a tenth.", "lab_check": "We found no usable measurement of what a known amount of an impurity adds to a boundary's resistance. On elemental metals' clean boundaries this method missed its lab check, as in earlier studies, since real polycrystals resisted up to several times as much.", "doubts": ["Some of these results are doubtful; see the notes after them."], "the_dilute_site": {"about": "In r²SCAN, PBEsol and RPBE, on r²SCAN's structures, scaled to each method's lattice, at a fixed length and at 0 K. A negative energy favours the boundary over the guest's lowest such site in the bulk. In 20 tests, twice the area moved such an energy by about 0.04 eV on average (3 to 6% of the mean size), and by 0.2 eV at most. The lab check above isn't of these energies.", "sort": "in place of Si", "distance_from_the_boundary's_plane_A": 0.07, "segregation_energy_eV": {"r²SCAN": -1.33, "PBEsol": -1.16, "RPBE": -1.18}}, "by_coverage": [{"guests_per_nm2": 0.99, "guests'_spacing_along_their_rows_and_between_those_A": [10.1, 10.0], "doubts": ["Some of these results are doubtful; see the notes after them."], "results": {"r²SCAN": {"specific_resistance_fOhm_m2": 2.42, "conductance_per_fOhm_m2": 0.2486, "perfect_crystal's_ballistic_conductance_per_fOhm_m2": 0.624, "percent_of_channels_reflected": 60.1, "program's_estimate_of_the_k_sum's_error_in_the_conductance_percent": 1.0}, "PBEsol": {"specific_resistance_fOhm_m2": 2.3, "conductance_per_fOhm_m2": 0.2578, "perfect_crystal's_ballistic_conductance_per_fOhm_m2": 0.632, "percent_of_channels_reflected": 59.2, "program's_estimate_of_the_k_sum's_error_in_the_conductance_percent": 0.9}, "LAK": {"specific_resistance_fOhm_m2": 2.53, "conductance_per_fOhm_m2": 0.2408, "perfect_crystal's_ballistic_conductance_per_fOhm_m2": 0.618, "percent_of_channels_reflected": 61.0, "program's_estimate_of_the_k_sum's_error_in_the_conductance_percent": 0.9}}, "clean_boundary's_specific_resistance_fOhm_m2": {"r²SCAN": 1.67, "PBEsol": 1.61, "LAK": 1.75}, "added_resistance_fOhm_m2": {"r²SCAN": 0.74, "PBEsol": 0.69, "LAK": 0.78}, "added_as_percent_of_the_clean": {"r²SCAN": 44, "PBEsol": 43, "LAK": 45}, "agreement": "All 3 methods with a value have it raise the resistance, by 43% to 45%.", "in_r²SCAN": {"guest's_neighbours_within_1.25_times_its_shortest_bonds_A": {"Si": [2.41, 2.44, 2.44, 2.61, 2.61], "Ni": [2.66, 2.75, 2.96, 2.96]}, "widening_over_the_clean_boundary_A": 0.02, "grains'_slide_from_the_start_A": 0.03, "largest_change_in_a_distance_under_3.5_A_from_the_start_A": 0.04, "guest's_Bader_charge_e": -0.38}, "notes_on_the_results": {"doubts": ["In r²SCAN and PBEsol and LAK this cell or the clean one lacks the second, refined self-consistent run, so their difference is less sure."]}}], "the_boundary": {"about": "In r²SCAN, for the clean boundary in the periodic bicrystal. A bond joins unlike atoms within 2.94 Å. An atom is disturbed if its neighbours lie, as a root mean square, over a tenth of the shortest bond from their places in either grain.", "lattice_constants_A": [5.111, 3.345, 5.569], "energy_J_m2": 0.573, "excess_volume_A3_per_A2": 0.15, "repeat's_area_A2": 50.6, "the_boundary's_plane_is": "a glide plane", "disturbed_atoms_per_nm2": 39.6, "net_bonds_missing_per_nm2": 7.9, "shortest_distances_A": {"bicrystal": {"Ni–Ni": 2.54, "Ni–Si": 2.23, "Si–Si": 2.62}, "bulk": {"Ni–Ni": 2.64, "Ni–Si": 2.26, "Si–Si": 2.65}}}, "structure_at_0.99_guests_per_nm2": {"guest's_place_among_the_atoms_between_counted_from_0": 81, "repeat_in_the_plane_A": [[6.6893, 7.5588, 0.0], [-6.6893, 7.5588, 0.0]], "lower_crystal": {"fills_the_heights_below_A": 3.567, "vectors_A": [[3.3447, 0.0, 0.0], [0.0, 7.5588, 0.0], [0.0, -3.4559, 3.7655]], "atoms_A": [["Ni", 5.852, 4.372, 5.517], ["Ni", 7.525, 0.646, 5.459], ["Ni", 7.525, -0.581, 7.802], ["Ni", 5.852, 3.145, 7.86], ["Si", 5.852, 1.296, 3.881], ["Si", 7.525, 2.855, 6.3], ["Si", 7.525, 2.495, 9.438], ["Si", 5.852, 0.936, 7.019]]}, "atoms_between_A": [["Si", -0.834, 8.856, 3.877], ["Si", -0.836, 1.292, 3.887], ["Si", 2.505, 8.856, 3.877], ["Si", -4.183, 8.851, 3.887], ["Ni", 0.836, 10.439, 4.033], ["Ni", 0.836, 2.869, 4.047], ["Ni", -2.509, 2.875, 4.029], ["Ni", -2.509, 10.434, 4.029], ["Ni", 5.847, 6.598, 4.1], ["Ni", -0.836, 6.601, 4.093], ["Ni", -4.176, 6.598, 4.1], ["Ni", 2.507, 6.601, 4.093], ["Ni", 0.836, 8.204, 5.452], ["Ni", -5.854, 8.201, 5.476], ["Ni", 4.167, 8.199, 5.454], ["Ni", -2.496, 8.198, 5.454], ["Ni", -0.848, 11.944, 5.518], ["Ni", -0.837, 4.362, 5.514], ["Ni", 2.519, 11.944, 5.518], ["Ni", 2.508, 4.362, 5.514], ["Si", 0.836, 13.504, 5.666], ["Si", 0.836, 5.944, 5.661], ["Si", -2.493, 5.957, 5.692], ["Si", 4.164, 5.957, 5.692], ["Si", 0.836, 10.43, 6.291], ["Si", 0.836, 2.85, 6.317], ["Si", -2.511, 2.848, 6.286], ["Si", -2.507, 10.407, 6.286], ["Si", -0.826, 8.509, 7.02], ["Si", 2.498, 8.509, 7.02], ["Si", 5.822, 8.476, 7.034], ["Si", -4.151, 8.476, 7.034], ["Si", -0.814, 5.369, 7.658], ["Si", -0.889, 12.982, 7.67], ["Si", 2.486, 5.369, 7.658], ["Si", -4.129, 5.423, 7.67], ["Ni", -5.854, 6.989, 7.763], ["Ni", 0.836, 6.972, 7.776], ["Ni", -0.845, 10.72, 7.839], ["Ni", 2.517, 10.72, 7.839], ["Ni", -2.446, 6.979, 7.839], ["Ni", 4.117, 6.979, 7.839], ["Ni", -0.86, 3.119, 7.855], ["Ni", 2.532, 3.119, 7.855], ["Ni", 0.836, 12.39, 9.132], ["Ni", 0.836, 4.75, 9.156], ["Ni", 4.109, 4.819, 9.245], ["Ni", -2.438, 4.819, 9.245], ["Ni", -0.8, 8.503, 9.274], ["Ni", 2.471, 8.503, 9.274], ["Ni", -4.102, 8.514, 9.288], ["Ni", 5.773, 8.514, 9.288], ["Si", 0.836, 10.103, 9.387], ["Si", 0.836, 2.464, 9.398], ["Si", -2.464, 10.095, 9.47], ["Si", 4.135, 10.095, 9.47], ["Si", -5.854, 7.05, 9.999], ["Si", 0.836, 6.839, 10.012], ["Si", -2.354, 6.977, 10.172], ["Si", 4.025, 6.978, 10.172], ["Si", -4.179, 5.16, 10.716], ["Si", -0.839, 12.72, 10.716], ["Si", -0.82, 5.064, 11.393], ["Ni", 0.836, 3.543, 11.335], ["Ni", 0.835, 11.192, 11.343], ["Si", 2.492, 5.064, 11.392], ["Si", -4.141, 9.608, 11.458], ["Si", -0.877, 2.05, 11.458], ["Ni", -2.41, 11.173, 11.459], ["Ni", -2.608, 3.614, 11.459], ["Si", -0.739, 9.574, 11.471], ["Si", 2.41, 9.574, 11.471], ["Ni", -4.197, 7.321, 11.525], ["Ni", 5.868, 7.321, 11.526], ["Ni", 2.239, 7.312, 11.649], ["Ni", -0.568, 7.312, 11.649], ["Si", 4.11, 7.202, 12.895], ["Si", -2.439, 7.202, 12.895], ["Ni", 2.158, 12.542, 12.967], ["Ni", -0.487, 12.542, 12.967], ["Si", -5.854, 6.901, 13.021], ["Ru", 0.837, 5.217, 13.402], ["Si", 0.836, 2.811, 13.442], ["Si", -2.526, 10.281, 13.494], ["Si", 4.197, 10.281, 13.494], ["Si", 0.836, 10.578, 13.534], ["Ni", 3.852, 5.039, 13.637], ["Ni", -2.181, 5.039, 13.637], ["Ni", -4.214, 8.696, 13.651], ["Ni", -0.804, 1.137, 13.651], ["Ni", -0.774, 8.799, 13.659], ["Ni", 2.445, 8.799, 13.659], ["Ni", -0.93, 11.005, 15.027], ["Ni", 2.601, 11.005, 15.027], ["Ni", -0.807, 3.384, 15.044], ["Ni", 2.478, 3.384, 15.044], ["Ni", 4.074, 7.261, 15.14], ["Ni", -2.403, 7.261, 15.14], ["Si", -4.106, 5.731, 15.145], ["Si", -0.912, 13.29, 15.145], ["Ni", 0.836, 7.317, 15.182], ["Ni", -5.854, 7.286, 15.198], ["Si", 2.382, 5.674, 15.235], ["Si", -0.71, 5.674, 15.235], ["Si", -0.827, 8.828, 15.9], ["Si", 2.498, 8.828, 15.9], ["Si", -0.847, 1.19, 15.901], ["Si", -4.171, 8.749, 15.901], ["Si", 0.836, 10.768, 16.54], ["Si", 0.836, 3.1, 16.613], ["Si", -2.467, 3.144, 16.613], ["Si", -2.551, 10.703, 16.613], ["Si", 0.836, 13.768, 17.178], ["Si", 4.156, 6.227, 17.205], ["Si", -2.484, 6.227, 17.205], ["Si", 0.836, 6.279, 17.251], ["Ni", -0.853, 12.224, 17.352], ["Ni", 2.524, 12.224, 17.352], ["Ni", -0.803, 4.659, 17.394], ["Ni", 2.474, 4.659, 17.395], ["Ni", 0.836, 8.549, 17.454], ["Ni", -2.502, 8.492, 17.46], ["Ni", 4.173, 8.492, 17.46], ["Ni", -5.854, 8.478, 17.485], ["Ni", -4.18, 6.876, 18.79], ["Ni", 5.851, 6.876, 18.79], ["Ni", 2.512, 6.901, 18.816], ["Ni", -0.841, 6.901, 18.816], ["Ni", 0.836, 10.738, 18.84], ["Ni", -2.527, 10.727, 18.872], ["Ni", -2.491, 3.168, 18.872], ["Ni", 0.836, 3.148, 18.878], ["Si", 2.511, 9.16, 19.019], ["Si", -4.18, 9.129, 19.025], ["Si", -0.84, 9.16, 19.019], ["Si", -0.838, 1.571, 19.025], ["Si", 2.511, 12.234, 19.619], ["Si", -0.84, 12.234, 19.619], ["Si", 2.5, 4.686, 19.649], ["Si", -0.829, 4.686, 19.649], ["Si", 0.835, 6.605, 20.367], ["Si", -5.854, 6.602, 20.351], ["Si", -2.513, 6.601, 20.36], ["Si", 4.184, 6.601, 20.36], ["Si", 0.835, 9.703, 20.981], ["Si", 0.836, 2.129, 21.005], ["Si", -2.512, 9.694, 20.994], ["Si", 4.183, 9.694, 20.994], ["Ni", -0.835, 8.121, 21.147], ["Ni", 5.85, 8.107, 21.149], ["Ni", -4.179, 8.107, 21.149], ["Ni", 2.506, 8.121, 21.147], ["Ni", 0.835, 4.386, 21.209], ["Ni", 0.836, 11.953, 21.19], ["Ni", -2.512, 4.39, 21.198], ["Ni", -2.506, 11.949, 21.198], ["Ni", -0.836, 10.344, 22.565], ["Ni", -0.837, 2.786, 22.57], ["Ni", -4.181, 10.345, 22.57], ["Ni", 2.507, 10.344, 22.565], ["Ni", 0.835, 6.617, 22.631], ["Ni", -5.854, 6.613, 22.618], ["Ni", -2.51, 6.614, 22.623], ["Ni", 4.181, 6.614, 22.623], ["Si", -0.839, 5.039, 22.786], ["Si", -0.836, 12.596, 22.782], ["Si", -4.183, 5.037, 22.782], ["Si", 2.51, 5.039, 22.786]], "upper_crystal": {"fills_the_heights_above_A": 23.097, "vectors_A": [[-3.3447, 0.0, 0.0], [0.0, -7.5588, 0.0], [0.0, 3.4559, 3.7655]], "atoms_A": [["Ni", 7.525, 10.72, 18.862], ["Ni", 5.852, 14.446, 18.804], ["Ni", 5.852, 15.673, 21.147], ["Ni", 7.525, 11.947, 21.205], ["Si", 7.525, 13.796, 17.226], ["Si", 5.852, 12.237, 19.645], ["Si", 5.852, 12.597, 22.783], ["Si", 7.525, 14.156, 20.364]]}}, "notes_on_the_results": {"doubts": ["Few or none of the search's random starts led straight to this form, so a lower one may well exist."]}, "run_times": ["r²SCAN relaxation between two leads, in our DFT code (148 atoms): 13 s on one H200.", "r²SCAN relaxation of a bicrystal and its third vector, in our DFT code, 2 runs (224 atoms): 136 to 356 s each on 32 vCPUs (AMD EPYC, Intel Xeon).", "r²SCAN relaxation between two leads, in our DFT code (296 atoms): 1,038 s on 32 vCPUs (Intel Xeon).", "r²SCAN transmission in our DFT code (424 atoms): 601 s on one H100.", "PBEsol transmission in our DFT code (424 atoms): 447 s on one H100.", "LAK transmission in our DFT code (424 atoms): 1,362 s on one H100.", "r²SCAN transmission in our DFT code (212 atoms): 3,014 s on 32 vCPUs (Intel Xeon).", "PBEsol transmission in our DFT code (212 atoms): 3,132 s on 32 vCPUs (AMD EPYC 9755).", "LAK transmission in our DFT code (212 atoms): 4,368 s on 32 vCPUs (AMD EPYC 9755)."]}